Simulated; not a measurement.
{"formula": "YMg14Mn", "space_group": "Amm2", "property": "Bader charges", "method": {"name": "r²SCAN, with Bader's analysis of the density", "program": "our DFT code", "known_error": "In our tests on over 100 crystals, our DFT code's and VASP's mean charges of an element differed by 0.01 e in the median, and by about 0.3 e at most, in perchlorates, where our DFT code's match a calculation with all the electrons."}, "notes": ["Sites are numbered by element in the order of the structure's list, and are given only where an element's atoms differ by 0.05 e or more.", "A Bader charge is not an oxidation state: in a salt it's usually smaller, and in an alloy it also counts how the atoms share the space.", "Our own script averages the atoms' charges, and gives any maximum of the density on a bond between two like atoms of a non-metal or metalloid to those atoms.", "Electrons between the atoms, as in an electride, count as an atom's unless the density has a maximum there.", "The remaining notes are on the crystal's structure and ground state.", "r²SCAN can give a metal moments that are too large, or that the real one lacks, and can choose the wrong order."], "caution": "Some of these results are doubtful; see the notes after them.", "values": {"mean_charges_e": {"Y": null, "Mg": 0.23, "Mn": -3.31}, "charges_of_unlike_sites_e": {"Mg1": -0.68, "Mg2": 0.0, "Mg3": 0.73, "Mg4": -0.22, "Mg5": 0.71, "Mg6": -0.05, "Mg7": 0.39}, "mean_basin_volumes_Å3": {"Y": 22.1, "Mg": 20.3, "Mn": 51.6}, "electrons_outside_the_atoms_per_formula_unit": null}, "structure": {"cell": {"a": 10.248, "b": 6.343, "c": 11.278}, "sites": [["Y", "2a", 0, 0, 0], ["Mg", "2b", 0.5, 0, 0.0078], ["Mg", "2b", 0.5, 0, 0.5061], ["Mg", "4c", 0.2349, 0, 0.3491], ["Mg", "4c", 0.2578, 0, 0.8409], ["Mg", "4d", 0, 0.2431, 0.7492], ["Mg", "4e", 0.5, 0.2455, 0.2578], ["Mg", "8f", 0.2514, 0.2474, 0.593], ["Mn", "2a", 0, 0, 0.5151]], "relaxed_in": "r²SCAN", "starting_structure": "a calculated one from the Alexandria database"}, "ground_state": {"method": "r²SCAN", "program": "our DFT code", "energy_above_hull_meV_per_atom": 48, "magnetic_order": "ferromagnetic"}, "notes_on_the_results": {"notes": ["The density has maxima away from the nuclei, whose 0.85 electrons per formula unit belong to no atom.", "Some are so faint that a small change of the density could remove them. Y has +0.93 e with them and about +0.65 without, so its charge is not settled.", "The basins leave out 2% of the cell, where the density is under 0.001 electrons per bohr³ or belongs to no atom."]}, "run_times": {"this_property": ["Our DFT code, r²SCAN single point with Bader charges (16 atoms, 648 k-points, spin-polarised): 3.1 min on 16 vCPUs (AMD EPYC)."]}}